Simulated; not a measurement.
{"formula": "PbHgNpBr6", "space_group": "P-31c", "property": "band gap", "method": {"name": "HSE06, without phonons or spin–orbit coupling", "program": "dft", "known_error": "We have no test on such magnets, and in our tests on four magnetic dioxides of actinides HSE06 missed the measured gap by 0.3 eV on average."}, "notes": ["Spin–orbit coupling, which is left out, splits a partly filled f shell, and may change this gap markedly.", "The remaining notes are on the crystal's structure and ground state.", "A partly filled 5f shell has several states in r²SCAN, and a calculation can end in one that is up to 0.1 eV per atom above the lowest, with another gap and another ranking of the magnetic orders.", "The ground state's moments on neptunium are the spins alone, without the orbital moments that spin–orbit coupling brings. The real moments on neptunium, and their order, may be quite different, or they may vanish.", "r²SCAN puts the filled 5f levels of neptunium too high and the empty ones too low, so the real gap may be much wider than r²SCAN's, as it was by 1.5 to 2 eV in our tests of three dioxides.", "r²SCAN+rVV10 can choose the wrong magnetic order, or give one to a crystal that really has none."], "caution": "The crystal's structure or ground state is in some doubt; see the notes after the results.", "values": {"band_gap_eV": 1.13, "gap_type": "indirect", "valence_top_at": "A", "conduction_bottom_at": "L", "least_direct_gap_eV": 1.17, "least_direct_gap_at": "A", "band_gap_with_spin_orbit_eV": null}, "structure": {"cell": {"a": 7.612, "c": 14.004}, "sites": [["Pb", "2c", "1/3", "2/3", 0.25], ["Hg", "2b", 0, 0, 0], ["Np", "2d", "2/3", "1/3", 0.25], ["Br", "12i", 0.0243, 0.3849, 0.6339]], "relaxed_in": "r²SCAN+rVV10", "starting_structure": "a calculated one from the Alexandria database"}, "ground_state": {"method": "r²SCAN+rVV10", "program": "dft", "energy_above_hull_meV_per_atom": 154, "band_gap_eV": 0.54, "band_gap_with_spin_orbit_eV": 0.53, "magnetic_order": "antiferromagnetic", "kind_of_order_is_decided_in_this_method": false}, "notes_on_the_results": {"notes": ["HSE06 with spin–orbit coupling isn't set up here for magnets. The change that the coupling makes in r²SCAN+rVV10 would leave a gap of 1.11 eV, but what it does to this partly filled shell there needn't hold in HSE06.", "The remaining notes are on the crystal's structure and ground state.", "The crystal's relaxation moved far from the starting structure.", "The crystal's strongest bonds, judged by their lengths, formed layers before its relaxation, and now form a three-dimensional network.", "The magnetic order is undecided, since the lowest states are too close to rank with confidence. The spins lie 7.6 Å or more apart and hardly couple, so they would be paramagnetic at all but the lowest temperatures.", "The gap depends on the order: in r²SCAN+rVV10 and on the same k-points, another state, with a net moment of 3.0 μB per formula unit, has a gap that is 0.06 eV narrower."]}, "run_times": {"this_property": ["HSE06 single point with band energies (18 atoms, 12 k-points, bands at 4 k-points, spin-polarised): 15 min on 16 vCPUs (Intel Xeon).", "PBEsol+U single point, 2 runs (18 atoms, 4 k-points, spin-polarised): 25 to 39 s each on 4 vCPUs (Intel Xeon).", "PBEsol+U search for the lowest filling of the orbitals (18 atoms, 4 k-points, spin-polarised, light settings): 14 min on 4 vCPUs (Intel Xeon).", "HSE06 single point with band energies, with its SCF unconverged, 2 runs (18 atoms, 12 k-points, bands at 4 k-points, spin-polarised): 2.3 to 5.1 min each on 32 vCPUs (Intel Xeon).", "Together these used 9.0 vCPU-hours."]}}